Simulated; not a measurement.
{"formula": "Ag2CuSn", "space_group": "F-43m", "property": "Bader charges", "method": {"name": "r²SCAN, with Bader's analysis of the density", "program": "our DFT code", "known_error": "In our tests on over 100 crystals, our DFT code's and VASP's mean charges of an element differed by 0.01 e in the median, and by about 0.3 e at most, in perchlorates, where our DFT code's match a calculation with all the electrons."}, "notes": ["Sites are numbered by element in the order of the structure's list, and are given only where an element's atoms differ by 0.05 e or more.", "A Bader charge is not an oxidation state: in a salt it's usually smaller, and in an alloy it also counts how the atoms share the space.", "Our own script averages the atoms' charges, and gives any maximum of the density on a bond between two like atoms of a non-metal or metalloid to those atoms.", "Electrons between the atoms, as in an electride, count as an atom's unless the density has a maximum there.", "The values leave out spin–orbit coupling.", "The remaining notes are on the crystal's structure and ground state.", "r²SCAN puts grey tin, the reference for Sn, about 0.1 eV per atom too far below white tin, the metal (against the real difference in Mehl et al., arXiv:2010.07168). So a metal's formation energy can be about 0.1 eV too high for each Sn atom, as our fit to measured intermetallics also finds, with a wide scatter. That changes its energy above the hull only where elemental Sn is a competing phase."], "structure": {"cell": {"a": 6.531}, "sites": [["Ag", "4a", 0, 0, 0], ["Ag", "4c", 0.25, 0.25, 0.25], ["Cu", "4b", 0.5, 0.5, 0.5], ["Sn", "4d", 0.75, 0.75, 0.75]], "relaxed_in": "r²SCAN", "starting_structure": "a calculated one from the Open Quantum Materials Database"}, "values": {"mean_charges_e": {"Ag": -0.1, "Cu": 0.01, "Sn": 0.19}, "charges_of_unlike_sites_e": {"Ag1": -0.14, "Ag2": -0.05}, "mean_basin_volumes_Å3": {"Ag": 17.5, "Cu": 14.3, "Sn": 20.4}}, "ground_state": {"method": "r²SCAN", "program": "our DFT code", "energy_above_hull_meV_per_atom": 118, "magnetic_order": "none"}, "run_times": {"this_property": ["Our DFT code, r²SCAN single point with Bader charges (4 atoms, 15×15×15 k-mesh): 18 s on 4 vCPUs (Intel Xeon)."]}}